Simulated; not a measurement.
{"formula": "AgNbO3", "space_group": "Cmcm", "property": "Seebeck coefficient against doping and temperature", "of": {"carriers": "electrons"}, "method": {"name": "Boltzmann equation at a constant relaxation time, on HSE06's bands with spin–orbit coupling, as our own script fitted them to its levels and r²SCAN's", "program": "The DFT code and BoltzTraP2 26.3.1"}, "notes": ["BoltzTraP2 interpolated the bands from 357 k-points that symmetry leaves distinct, and misses further points near the edges by about 2 meV.", "Each mass is that of one parabolic band with as many electrons and the same conductivity or Seebeck coefficient.", "The values without an axis are for grains of all orientations side by side.", "While one sign of carrier conducts, the coefficient depends on how the relaxation time changes with energy, and not on its length. The second set of values has scattering in proportion to the density of states, which in doped crystals missed measurements by more, nearly always falling short, and sometimes had the wrong sign.", "Doping only moves the Fermi level in the static crystal's bands, which is crude at 10²¹ per cm³. Phonon drag and polarons are left out, and whether the crystal can be so doped or so heated isn't calculated.", "The remaining notes are on the crystal's structure and ground state.", "A real form can lie above another if it is made at high pressure or temperature. DFT can also misrank two forms, as r²SCAN puts rutile above anatase, and hcp Co above bcc.", "r²SCAN puts Cu's and Ag's filled d levels too high, so such a compound's gap is typically 0.8 to 1.5 eV too narrow, and can close."], "caution": "Some of these results are doubtful; see the notes after them.", "values": {"net_doping_per_cm3": [1e+18, 1e+19, 1e+20, 1e+21], "seebeck_coefficient_microvolt_per_K": {"300 K": [-491, -299, -152, -61], "600 K": [-636, -440, -256, -107], "900 K": [-706, -508, -315, -142]}, "seebeck_coefficient_with_scattering_by_density_of_states_microvolt_per_K": {"300 K": [-405, -213, -60, -40], "600 K": [-521, -325, -150, -70], "900 K": [-604, -406, -221, -99]}, "seebeck_coefficient_by_axis_microvolt_per_K": {"a": {"300 K": [-629, -438, -253, -77], "600 K": [-729, -530, -327, -128], "900 K": [-761, -562, -362, -162]}, "b": {"300 K": [-476, -284, -133, -58], "600 K": [-615, -419, -238, -102], "900 K": [-691, -494, -302, -137]}, "c": {"300 K": [-491, -299, -148, -54], "600 K": [-627, -430, -246, -98], "900 K": [-694, -497, -304, -132]}}, "conductivity_over_relaxation_time_1e18_per_ohm_m_s": {"300 K": [0.063, 0.62, 6.0, 52], "600 K": [0.057, 0.57, 5.6, 50], "900 K": [0.053, 0.53, 5.3, 49]}, "conductivity_over_relaxation_time_by_axis_1e18_per_ohm_m_s": {"a": {"300 K": [0.0095, 0.1, 1.8, 38], "600 K": [0.024, 0.24, 2.7, 38], "900 K": [0.031, 0.31, 3.2, 37]}, "b": {"300 K": [0.092, 0.9, 7.8, 54], "600 K": [0.071, 0.71, 6.6, 53], "900 K": [0.061, 0.61, 5.9, 51]}, "c": {"300 K": [0.087, 0.87, 8.3, 64], "600 K": [0.077, 0.77, 7.4, 61], "900 K": [0.068, 0.68, 6.6, 58]}}, "fermi_level_above_the_conduction_band_bottom_eV": {"300 K": [-0.08, -0.01, 0.07, 0.23], "600 K": [-0.23, -0.1, 0.03, 0.22], "900 K": [-0.41, -0.23, -0.04, 0.2]}, "conductivity_mass_in_electron_masses": {"300 K": [0.45, 0.45, 0.47, 0.54], "600 K": [0.49, 0.49, 0.5, 0.56], "900 K": [0.53, 0.53, 0.54, 0.58]}, "seebeck_mass_in_electron_masses": {"300 K": [0.98, 1.0, 1.3, 2.1], "600 K": [1.5, 1.5, 1.7, 1.9], "900 K": [1.7, 1.7, 1.8, 1.9]}, "highest_power_factor_over_relaxation_time_1e10_W_per_m_K2_s": {"300 K": 22, "600 K": 60, "900 K": 98}, "doping_at_that_power_factor_per_cm3": {"300 K": 5e+20, "600 K": 7e+20, "900 K": 9e+20}, "seebeck_coefficient_at_that_power_factor_microvolt_per_K": {"300 K": -86, "600 K": -130, "900 K": -150}, "with_a_coefficient_of_at_least_100_microvolt_per_K": {"highest_power_factor_over_relaxation_time_1e10_W_per_m_K2_s": {"300 K": 21}, "doping_at_that_power_factor_per_cm3": {"300 K": 4e+20}, "seebeck_coefficient_at_that_power_factor_microvolt_per_K": {"300 K": -101}}, "gap_of_these_bands_eV": 2.36}, "structure": {"cell": {"a": 7.806, "b": 7.87, "c": 7.886}, "sites": [["Ag", "4c", 0, 0.0041, 0.25], ["Ag", "4c", 0, 0.5061, 0.25], ["Nb", "8d", 0.25, 0.25, 0], ["O", "8e", 0.209, 0, 0], ["O", "8f", 0, 0.2889, 0.0343], ["O", "8g", 0.2154, 0.7436, 0.25]], "relaxed_in": "r²SCAN", "starting_structure": "a calculated one from the Materials Project"}, "ground_state": {"method": "r²SCAN", "program": "dft", "energy_above_hull_meV_per_atom": 25, "magnetic_order": "none"}, "notes_on_the_results": {"notes": ["The bands are r²SCAN's, corrected by a fit to HSE06's own levels at 38 k-points. Near the edges the fit misses a point that is left out of it by about 6 meV, on average.", "The bands have a gap of 2.36 eV, against a gap of 1.35 eV in r²SCAN with spin–orbit coupling.", "Within 0.3 eV of their bottom, the conduction bands have minima at the zone-boundary point k = (0, 1, 0) (one valley), at Γ (one valley, 0.11 eV higher), at Γ (one valley, 0.15 eV higher) and at Γ (one valley, 0.21 eV higher). Here k is in the reciprocal axes of the conventional cell. Valleys with a barrier of under 15 meV between them count as one.", "The highest power factor is sought among the dopings of 10¹⁷ to 10²¹ per cm³ that give the coefficient the carriers' own sign, and leave the Fermi level within 0.5 eV of the gap. At 300 K its coefficient is under 100 μV/K in size, so the carriers' own conduction of heat would leave a poor thermoelectric.", "The remaining notes are on the crystal's structure and ground state.", "The crystal lies 25 meV per atom above another structure of this formula, one built by analogy in space group C2/m.", "Another structure of this formula, a measured one (COD 1100916) in space group Pbcm, lies 9 meV per atom below the crystal."], "on_the_method": {"known_error": "In our only tests with gaps over 1 eV in r²SCAN, on three oxides and TiCoSb, whose gaps reach 2.2 eV, it fell short of all 14 measured coefficients, typically by a third."}}, "run_times": {"this_property": ["r²SCAN+SOC single point with band energies, 10 runs (20 atoms, 32 k-points): from 16 s (bands at 8 k-points) to 44 s (bands at 60 k-points) on 16 vCPUs (AMD EPYC), summing to 5.4 min.", "Gaussian-process model of a hybrid's correction to the bands, 3 runs: 3 to 4 s each on 4 vCPUs, summing to 10 s.", "HSE06+SOC single point with band energies, 5 runs (20 atoms, 3×3×3 k-mesh, bands at 6 k-points, light settings): 87 s to 1.7 min each on 32 vCPUs (AMD EPYC), summing to 7.9 min.", "BoltzTraP2, band interpolation and Boltzmann transport (20 atoms, 16 bands, 357 irreducible k-points): 6 s on 4 vCPUs (AMD EPYC).", "BoltzTraP2, band interpolation and search for valleys (20 atoms, 16 bands, 357 irreducible k-points): 4 s on 4 vCPUs (AMD EPYC).", "Together these used 5.7 vCPU-hours."]}}